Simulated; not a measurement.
{"material": "amorphous BaO on monolayer WS₂", "family": "amorphous insulators on monolayer channels", "design": {"channel": "WS2", "host": "Ba", "guest": null, "share": 0.4, "nitrogen": 0}, "what": "one periodic stack of partly crystallised BaO and monolayer WS₂, with two interfaces", "formula": "Ba49W12H8O53S24", "method": "A stack is periodic, with one perfect trigonal prismatic sheet of 12 formula units between the two faces of a film of the insulator. The film was melted and quenched alone by the learned potential PET-MAD, with every mass set to 25 u, and four hydrogens on each face, which extra anions balance (two H₂O in an oxide). Restraints kept it within 21 Å, the anions apart, and each hydrogen on an anion near its face. That potential, with D3's dispersion, laid the sheet on the film and set the stack's height. Then r²SCAN+rVV10 relaxed its atoms for up to about eight steps at Γ, and r²SCAN at one other k-point lined up the sheet and the film's middle by the potentials at their atoms. The insulator's edges are medians over 6 cells of the glass alone, which PET-MAD quenched and r²SCAN relaxed. They are from PBE0 with 1/ε∞ of exact exchange, in one snapshot of PET-MAD's zero-point and 300 K vibrations. The sheet is cut from the 2H crystal, as r²SCAN+rVV10 relaxes that. Its edges are the free sheet's in HSE06, each moved as spin–orbit coupling moves r²SCAN's. The code is our DFT code, but for the crystal, the spin–orbit shifts and the glass's ε∞, which are VASP's.", "check_against_measurements": {"summary": "This method failed its check, against 20 barriers for holes by photoemission on MoS₂ and WS₂ of one or more layers. A change of insulator was 1.31 eV off (root mean square), where 0.5 was allowed and predicting no change gives 1.28. The values were 1.0 eV off, and the worst, one each of TiO₂ and ZnO, 2.5 eV. Three changes of channel on silica were 0.95 eV off, against 0.57. Six conduction edges by internal photoemission were from 0.4 eV too low to 1.4 eV too high. These figures are from before hydrogen was tethered to the anions in the melt. The channel's gap, which the barrier for electrons subtracts, is unchecked, as are the density, the permittivity and the bonds.", "properties": {}}, "caveats": ["The barriers rest on the dipoles of the film's faces, which the potential and the assumed amount of hydrogen set, and the standard errors leave that out. The potential feels no long-range field, and nothing keeps a film unpolarised. So a stack's barriers are for the film's middle, between faces whose own can differ by 2 eV. An insulator that is grown on a sheet may meet it quite differently, and its screening of the sheet's gap isn't included.", "A stack has a gap if r²SCAN gives it over 0.3 eV at its one k-point. The others are averaged in, and the mean is unsound if they are the majority.", "By our own rule, a cell is partly crystallised if its cations' strongest Bragg peak is over half a perfect crystal's. Glassy ones have 0.15 to 0.4 of it, and some lie between.", "The hybrid's gaps of these glasses can miss those of real films by about 2 eV either way. Silica's is 9.9 eV against a measured 8.9 (Afanas'ev and Stesmans, 2000).", "The quick quench leaves defects in some films, such as molecules of water, or silicon with under four anions."], "this_stack": {"electron_barrier_ev": 2.181, "hole_barrier_ev": -0.573, "r2scan_gap_at_one_k_point_ev": 0.646}, "mean_of_all_stacks": {"electron_barrier_ev": null, "hole_barrier_ev": null, "percent_with_a_gap": 14.286}, "partly_crystallised": true, "strongest_bragg_peak_of_the_cations": 0.966, "closest_pair_across_without_hydrogen": {"atoms": "S–O", "angstrom": 3.02}, "hydrogens_on_no_anion": 0, "quench_ps": 15.3, "structure_from_learned_potential": {"lattice_angstrom": [[10.97, 0.0, 0.0], [-5.485, 9.5, 0.0], [0.0, 0.0, 29.035]], "sites_fractional": [["W", 0.1706, 0.6576, 0.0496], ["S", 0.8381, 0.3222, 0.9975], ["S", 0.8373, 0.3249, 0.1044], ["W", 0.3376, 0.9908, 0.0502], ["S", 0.0034, 0.6566, 0.9957], ["S", 0.0042, 0.6587, 0.1026], ["W", 0.1703, 0.1562, 0.0511], ["S", 0.8381, 0.8255, 0.9954], ["S", 0.8373, 0.8238, 0.103], ["W", 0.3373, 0.4901, 0.0501], ["S", 0.0059, 0.1584, 0.9969], ["S", 0.0034, 0.1562, 0.1048], ["W", 0.5045, 0.8245, 0.0488], ["S", 0.1695, 0.4897, 0.9972], ["S", 0.1718, 0.4927, 0.1043], ["W", 0.5039, 0.3228, 0.0505], ["S", 0.1721, 0.9917, 0.9967], ["S", 0.1703, 0.9888, 0.1045], ["W", 0.6717, 0.6581, 0.0491], ["S", 0.337, 0.3219, 0.9974], ["S", 0.3377, 0.3244, 0.1044], ["W", 0.8372, 0.9911, 0.05], ["S", 0.503, 0.6558, 0.9953], ["S", 0.5058, 0.6582, 0.1019], ["W", 0.6698, 0.1562, 0.0507], ["S", 0.3364, 0.8242, 0.9954], ["S", 0.3375, 0.8231, 0.1027], ["W", 0.8376, 0.4905, 0.05], ["S", 0.5045, 0.1573, 0.9964], ["S", 0.5031, 0.1564, 0.1045], ["W", 0.0043, 0.8247, 0.0494], ["S", 0.67, 0.4894, 0.9965], ["S", 0.6709, 0.4917, 0.1032], ["W", 0.0044, 0.3232, 0.0511], ["S", 0.6719, 0.9924, 0.9957], ["S", 0.6691, 0.9885, 0.1039], ["Ba", 0.1176, 0.6648, 0.8767], ["Ba", 0.077, 0.0378, 0.2573], ["Ba", 0.7126, 0.874, 0.7565], ["Ba", 0.2344, 0.8669, 0.7569], ["Ba", 0.8427, 0.6097, 0.4933], ["O", 0.0622, 0.6356, 0.2026], ["O", 0.7199, 0.857, 0.3801], ["Ba", 0.1909, 0.7404, 0.284], ["O", 0.0183, 0.9503, 0.4637], ["Ba", 0.975, 0.3749, 0.2274], ["O", 0.3313, 0.0935, 0.2649], ["Ba", 0.3385, 0.6008, 0.4937], ["O", 0.3294, 0.8904, 0.2065], ["Ba", 0.8289, 0.0877, 0.6414], ["O", 0.1966, 0.82, 0.6657], ["O", 0.4881, 0.8978, 0.7447], ["Ba", 0.2442, 0.4142, 0.322], ["Ba", 0.1331, 0.6939, 0.5821], ["Ba", 0.5619, 0.0731, 0.2558], ["O", 0.5049, 0.4449, 0.3199], ["O", 0.4063, 0.7372, 0.5752], ["O", 0.8177, 0.5629, 0.4049], ["O", 0.7109, 0.3472, 0.5206], ["O", 0.6082, 0.6441, 0.4933], ["O", 0.2066, 0.3372, 0.5209], ["O", 0.7997, 0.5254, 0.6932], ["Ba", 0.3548, 0.1296, 0.3503], ["O", 0.3691, 0.6496, 0.8775], ["Ba", 0.6317, 0.663, 0.8788], ["O", 0.3175, 0.5637, 0.4021], ["Ba", 0.0263, 0.4774, 0.6998], ["Ba", 0.5248, 0.4728, 0.7014], ["Ba", 0.7513, 0.4306, 0.3207], ["Ba", 0.5474, 0.5214, 0.4074], ["Ba", 0.2296, 0.3831, 0.6124], ["O", 0.7251, 0.3802, 0.2351], ["O", 0.9982, 0.4099, 0.8853], ["Ba", 0.1388, 0.2063, 0.4357], ["O", 0.5188, 0.963, 0.4626], ["O", 0.3963, 0.2115, 0.7267], ["Ba", 0.9993, 0.9298, 0.8483], ["O", 0.2137, 0.8458, 0.3748], ["O", 0.981, 0.4075, 0.3217], ["O", 0.2608, 0.9456, 0.8414], ["O", 0.7007, 0.8238, 0.6657], ["O", 0.4135, 0.2597, 0.4352], ["O", 0.3069, 0.0359, 0.5506], ["Ba", 0.6442, 0.7241, 0.2954], ["Ba", 0.7337, 0.3909, 0.6123], ["Ba", 0.4629, 0.3527, 0.2273], ["O", 0.6117, 0.1573, 0.3463], ["O", 0.6026, 0.1307, 0.6376], ["O", 0.9946, 0.9134, 0.7591], ["O", 0.8283, 0.0761, 0.2535], ["O", 0.297, 0.5144, 0.6965], ["O", 0.2039, 0.1262, 0.8954], ["O", 0.8132, 0.0469, 0.5505], ["O", 0.1029, 0.1238, 0.639], ["Ba", 0.9565, 0.8303, 0.3727], ["Ba", 0.6169, 0.1642, 0.7327], ["Ba", 0.4077, 0.249, 0.8239], ["O", 0.7006, 0.3116, 0.8115], ["O", 0.1983, 0.3182, 0.8104], ["Ba", 0.6504, 0.22, 0.4358], ["O", 0.7902, 0.985, 0.845], ["O", 0.1089, 0.6419, 0.492], ["Ba", 0.9407, 0.3058, 0.5231], ["Ba", 0.5392, 0.9996, 0.5523], ["Ba", 0.4384, 0.2994, 0.524], ["O", 0.097, 0.6115, 0.7834], ["Ba", 0.8503, 0.1329, 0.3454], ["Ba", 0.4264, 0.7743, 0.6664], ["Ba", 0.4117, 0.7037, 0.2025], ["O", 0.5995, 0.6251, 0.7839], ["Ba", 0.46, 0.8381, 0.3769], ["Ba", 0.0496, 0.5229, 0.404], ["O", 0.9163, 0.2506, 0.4328], ["Ba", 0.0381, 0.9997, 0.5539], ["O", 0.9057, 0.7376, 0.5795], ["O", 0.4747, 0.828, 0.289], ["O", 0.5875, 0.6205, 0.2163], ["Ba", 0.1289, 0.1747, 0.731], ["Ba", 0.9317, 0.7889, 0.671], ["Ba", 0.8187, 0.5684, 0.784], ["Ba", 0.3338, 0.0845, 0.6416], ["Ba", 0.6352, 0.6896, 0.5828], ["Ba", 0.7415, 0.3907, 0.8972], ["Ba", 0.2411, 0.9048, 0.4648], ["Ba", 0.2113, 0.367, 0.8988], ["Ba", 0.3299, 0.5783, 0.7861], ["O", 0.2321, 0.5354, 0.2521], ["Ba", 0.7453, 0.9096, 0.4657], ["O", 0.5235, 0.4192, 0.8846], ["O", 0.0983, 0.1273, 0.3441], ["O", 0.4997, 0.4285, 0.6104], ["O", 0.9101, 0.764, 0.284], ["Ba", 0.8263, 0.6334, 0.2048], ["Ba", 0.9184, 0.2646, 0.8153], ["O", 0.1896, 0.2889, 0.2292], ["O", 0.8956, 0.2157, 0.7237], ["O", 0.8762, 0.6643, 0.8684], ["O", 0.0066, 0.4317, 0.6088], ["H", 0.2179, 0.3908, 0.2322], ["H", 0.8051, 0.0276, 0.2244], ["H", 0.312, 0.9655, 0.2168], ["H", 0.1442, 0.7188, 0.1905], ["H", 0.3968, 0.7089, 0.9044], ["H", 0.2275, 0.1108, 0.9259], ["H", 0.2741, 0.9933, 0.8706], ["H", 0.7188, 0.9896, 0.8628]]}, "structure_after_r2scan": {"lattice_angstrom": [[10.97, 0.0, 0.0], [-5.485, 9.5, 0.0], [0.0, 0.0, 29.035]], "sites_fractional": [["W", 0.139, 0.6135, 0.0524], ["S", 0.8056, 0.2789, 0.9993], ["S", 0.8052, 0.2807, 0.1075], ["W", 0.3053, 0.9478, 0.0531], ["S", 0.9719, 0.6133, 0.998], ["S", 0.9726, 0.6137, 0.1057], ["W", 0.1384, 0.1131, 0.0537], ["S", 0.8052, 0.7814, 0.9982], ["S", 0.8053, 0.7813, 0.1065], ["W", 0.3059, 0.4473, 0.0535], ["S", 0.9738, 0.1149, 0.9989], ["S", 0.9721, 0.1133, 0.1078], ["W", 0.4717, 0.7797, 0.0525], ["S", 0.1383, 0.446, 0.9995], ["S", 0.1393, 0.4482, 0.1076], ["W", 0.4724, 0.2806, 0.0536], ["S", 0.1389, 0.9477, 0.9989], ["S", 0.1378, 0.9454, 0.1075], ["W", 0.6392, 0.6143, 0.0527], ["S", 0.3057, 0.2797, 0.0001], ["S", 0.3052, 0.2803, 0.108], ["W", 0.8058, 0.9481, 0.0527], ["S", 0.4719, 0.613, 0.9984], ["S", 0.474, 0.6139, 0.1069], ["W", 0.6381, 0.1135, 0.0533], ["S", 0.3054, 0.7814, 0.9983], ["S", 0.3044, 0.7802, 0.1061], ["W", 0.8052, 0.4468, 0.0528], ["S", 0.4725, 0.1148, 0.999], ["S", 0.4714, 0.1132, 0.1077], ["W", 0.9718, 0.7806, 0.0522], ["S", 0.6376, 0.4466, 0.9994], ["S", 0.6398, 0.4486, 0.1075], ["W", 0.9723, 0.2798, 0.0536], ["S", 0.6386, 0.9476, 0.9988], ["S", 0.6381, 0.9461, 0.1073], ["Ba", 0.1223, 0.6683, 0.874], ["Ba", 0.0944, 0.0634, 0.259], ["Ba", 0.7161, 0.8772, 0.7553], ["Ba", 0.2401, 0.8694, 0.7561], ["Ba", 0.8521, 0.6231, 0.4939], ["O", 0.0994, 0.6458, 0.2016], ["O", 0.743, 0.895, 0.3764], ["Ba", 0.1845, 0.7593, 0.2884], ["O", 0.0288, 0.9691, 0.4621], ["Ba", 0.0048, 0.3926, 0.2292], ["O", 0.3552, 0.1383, 0.2657], ["Ba", 0.3498, 0.6171, 0.4938], ["O", 0.3284, 0.9163, 0.2046], ["Ba", 0.8346, 0.0933, 0.6406], ["O", 0.2036, 0.8283, 0.6655], ["O", 0.4963, 0.9093, 0.7428], ["Ba", 0.2695, 0.4509, 0.3255], ["Ba", 0.1409, 0.7018, 0.5817], ["Ba", 0.5704, 0.1001, 0.2553], ["O", 0.5384, 0.5012, 0.3171], ["O", 0.4166, 0.752, 0.5751], ["O", 0.8335, 0.5871, 0.4043], ["O", 0.7214, 0.3618, 0.5199], ["O", 0.6241, 0.6673, 0.492], ["O", 0.2177, 0.3544, 0.5203], ["O", 0.8055, 0.5304, 0.6925], ["Ba", 0.3668, 0.1494, 0.3517], ["O", 0.3682, 0.6484, 0.8769], ["Ba", 0.6307, 0.667, 0.8744], ["O", 0.3367, 0.5967, 0.4033], ["Ba", 0.0299, 0.4798, 0.6984], ["Ba", 0.53, 0.4771, 0.6997], ["Ba", 0.765, 0.4536, 0.3199], ["Ba", 0.5638, 0.5446, 0.4071], ["Ba", 0.2355, 0.389, 0.6117], ["O", 0.7317, 0.4011, 0.2338], ["O", 0.9996, 0.4131, 0.8879], ["Ba", 0.1527, 0.2259, 0.436], ["O", 0.5315, 0.9826, 0.4618], ["O", 0.4006, 0.2188, 0.7268], ["Ba", 0.0077, 0.9398, 0.848], ["O", 0.2295, 0.8797, 0.3739], ["O", 0.0335, 0.4885, 0.3149], ["O", 0.2642, 0.9514, 0.8405], ["O", 0.7076, 0.8317, 0.6657], ["O", 0.4297, 0.286, 0.4338], ["O", 0.317, 0.0533, 0.5501], ["Ba", 0.6724, 0.7653, 0.2914], ["Ba", 0.7397, 0.3986, 0.611], ["Ba", 0.4654, 0.3935, 0.2303], ["O", 0.634, 0.1883, 0.3441], ["O", 0.6103, 0.141, 0.6378], ["O", 0.9962, 0.9145, 0.7594], ["O", 0.8397, 0.0987, 0.2568], ["O", 0.3017, 0.52, 0.6958], ["O", 0.2158, 0.1202, 0.899], ["O", 0.8221, 0.0598, 0.5496], ["O", 0.1077, 0.1313, 0.639], ["Ba", 0.9658, 0.8462, 0.3751], ["Ba", 0.625, 0.1724, 0.7304], ["Ba", 0.418, 0.2494, 0.8216], ["O", 0.7027, 0.3216, 0.8138], ["O", 0.1949, 0.3126, 0.8122], ["Ba", 0.6612, 0.2388, 0.4356], ["O", 0.7933, 0.9856, 0.8449], ["O", 0.1222, 0.6637, 0.4915], ["Ba", 0.9495, 0.3175, 0.5228], ["Ba", 0.5475, 0.0124, 0.5519], ["Ba", 0.4473, 0.3132, 0.5235], ["O", 0.1009, 0.6124, 0.7849], ["Ba", 0.8652, 0.152, 0.3476], ["Ba", 0.4313, 0.7796, 0.6657], ["Ba", 0.4156, 0.725, 0.2065], ["O", 0.6008, 0.6258, 0.7849], ["Ba", 0.4723, 0.8585, 0.3759], ["Ba", 0.0622, 0.5441, 0.4053], ["O", 0.9327, 0.279, 0.4308], ["Ba", 0.0454, 0.0089, 0.553], ["O", 0.9148, 0.7492, 0.5792], ["O", 0.4734, 0.8383, 0.2874], ["O", 0.6244, 0.6663, 0.2091], ["Ba", 0.1294, 0.1735, 0.7305], ["Ba", 0.9369, 0.7931, 0.6696], ["Ba", 0.8259, 0.5753, 0.7821], ["Ba", 0.3386, 0.0899, 0.6411], ["Ba", 0.6422, 0.7008, 0.582], ["Ba", 0.7454, 0.4006, 0.8973], ["Ba", 0.2536, 0.9219, 0.4651], ["Ba", 0.225, 0.3669, 0.8982], ["Ba", 0.3282, 0.5706, 0.7841], ["O", 0.2774, 0.5005, 0.2424], ["Ba", 0.7543, 0.9269, 0.4654], ["O", 0.5083, 0.419, 0.8873], ["O", 0.1245, 0.1737, 0.3427], ["O", 0.5085, 0.441, 0.6095], ["O", 0.945, 0.7895, 0.2823], ["Ba", 0.8508, 0.6501, 0.2062], ["Ba", 0.9224, 0.2699, 0.8161], ["O", 0.1595, 0.2565, 0.1986], ["O", 0.9005, 0.2214, 0.7247], ["O", 0.8756, 0.6656, 0.8679], ["O", 0.0139, 0.4409, 0.6084], ["H", 0.2129, 0.3554, 0.2093], ["H", 0.8302, 0.0621, 0.2259], ["H", 0.3177, 0.9951, 0.215], ["H", 0.1649, 0.7439, 0.1929], ["H", 0.4016, 0.7213, 0.9], ["H", 0.2873, 0.1462, 0.9224], ["H", 0.2695, 0.9991, 0.8694], ["H", 0.7194, 0.9916, 0.8608]]}, "definitions": "The barrier for holes is the channel's valence edge less the insulator's, and that for electrons is the insulator's conduction edge less the channel's. By our own rule, the glass's valence edge passes over one filled level for every 20 anions, which in oxides usually puts it 0.2 to 0.7 eV under the highest, and with nitrogen can put it further. Its conduction edge passes over up to as many empty levels that are spread over fewer than ten atoms.", "notes_on_the_results": {"why_null": "Most of this design's stacks have no gap, so charge can cross their interfaces and pin the line-up. The mean barriers are left null, as are those of each stack with no gap."}, "run_times": ["r²SCAN and HSE06 on the channel in our DFT code, 2 runs (3 to 12 atoms): 22 to 28 s each on 16 vCPUs (AMD EPYC, Intel Xeon).", "melt, quench and vibrations of the glass with PET-MAD, 6 runs (88 atoms): 935 to 1,506 s each on 4 vCPUs (AMD EPYC).", "r²SCAN relaxation of the glass in our DFT code, 6 runs (88 atoms): 201 to 2,735 s each on 16 vCPUs (AMD EPYC, Intel Xeon).", "levels of the glass in our DFT code, once with HSE06 and twice with dielectric-dependent PBE0, 6 runs (88 atoms): 299 to 526 s each on 16 vCPUs (AMD EPYC, Intel Xeon).", "melt and quench of the film with PET-MAD, 16 runs (110 atoms): 584 to 1,701 s each on 4 vCPUs (AMD EPYC, Intel Xeon).", "relaxation of the sheet on the film with PET-MAD and D3, 16 runs (146 atoms): 166 to 616 s each on 4 vCPUs (AMD EPYC).", "r²SCAN+rVV10 relaxation of the stack in our DFT code, 14 runs (146 atoms): 94 to 377 s each on 16 vCPUs (AMD EPYC, Intel Xeon).", "r²SCAN+rVV10 relaxation of the stack in our DFT code, with no result as it stopped with an error, 4 runs: 171 to 316 s each on 16 vCPUs (Intel Xeon)."]}